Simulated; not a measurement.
{"formula": "CaRhIn2", "space_group": "Cmcm", "property": "orbital make-up of the electronic states", "method": {"name": "r²SCAN, with Löwdin's projections of the states", "program": "our DFT code", "known_error": "In our tests on 61 crystals, our DFT code and VASP agreed within 0.05 eV on a centre and 1 point on a share nine times in ten, but another choice of orbitals often changes a share by 10 to 60% of itself, and typically moves a centre by 0.1 eV, or by 0.3 for an early metal's d and 0.7 for a metal's p."}, "notes": ["Our DFT code projects the states on free atoms' orbitals, made orthogonal by Löwdin's method, and our own script averages over energy, so counts and shares are approximate.", "A shell's centre is the mean energy of the middle 80% of its filled states, over all its element's atoms, and its marks are the means around their 10% and 90% points. Its count includes its share of the bonds, so a formally empty shell has one too.", "Energies are from the Fermi level, and states are counted down to −12 eV, or −17 for In 5s and In 5p. A shell may have gaps between its marks, so its centre is a mean and needn't be a level. Weight in a distant band can pull a mark far out, and the centre too.", "Densities of states are of both spins, and are converged to about 5%, except beside narrow peaks and in dips. Those at the Fermi level are averaged over about 0.1 eV, so beside a steep edge they take in its tail.", "The rest of the states lies in shells that aren't named, such as most elements' outer s, or in no orbital, as between the atoms. Most metals' empty p shells aren't projected on, so their neighbours' counts and shares take in part of that weight.", "The empty d shell of Ca is projected on for the shares, and not for the counts.", "The d shell of Ca is wide enough to take in part of the neighbours' states, so its weight at the Fermi level can be too high.", "These states are calculated without spin–orbit coupling, which would split In 5p."], "structure": {"cell": {"a": 4.357, "b": 10.37, "c": 7.864}, "sites": [["Ca", "4c", 0, 0.0635, 0.25], ["Rh", "4c", 0, 0.7838, 0.25], ["In", "8f", 0, 0.351, 0.0527]], "relaxed_in": "r²SCAN", "starting_structure": "a calculated one from the Alexandria database"}, "values": {"filled_shells": {"Rh 4d": {"electrons_per_atom": 8.6, "centre_eV": -2.03, "lower_mark_eV": -3.4, "upper_mark_eV": -1.0}, "In 5s": {"electrons_per_atom": 1.2, "centre_eV": -5.78, "lower_mark_eV": -7.9, "upper_mark_eV": -2.0}, "In 5p": {"electrons_per_atom": 2.3, "centre_eV": -2.68, "lower_mark_eV": -6.2, "upper_mark_eV": -0.4}}, "states_at_the_fermi_level_per_eV_per_atom": 0.46, "mean_states_per_eV_per_atom_in_ranges_from_the_fermi_level": {"−1.5 to 0 eV": 0.62, "−0.3 to 0 eV": 0.51, "0 to 0.3 eV": 0.47, "0 to 1.5 eV": 0.4}, "shares_at_the_fermi_level_percent": {"In 5p": 48, "Rh 4d": 25, "Ca 3d": 14, "In 5s": 5, "the rest": 7}, "states_at_the_fermi_level_per_eV_per_atom_of_its_element": {"Ca 3d": 0.27, "Rh 4d": 0.47, "In 5s": 0.051, "In 5p": 0.44}}, "ground_state": {"method": "r²SCAN", "program": "our DFT code", "energy_above_hull_meV_per_atom": 0, "magnetic_order": "none"}, "notes_on_the_results": {"notes": ["Within 1.5 eV of the Fermi level the density of states, per eV and atom and averaged over about 0.1 eV, is highest (0.91) at the lower end of that range. Within 1.5 eV of the Fermi level it is lowest (0.28) at the upper end of that range."]}, "run_times": {"this_property": ["Our DFT code, r²SCAN single point with density of states, 2 runs (8 atoms, 405 k-points, 2,304-point k-mesh for the density of states): 24 s each on 16 vCPUs (AMD EPYC).", "Of these, the runs added for the analysis of the shells (methods run: r²SCAN) used 6.4 vCPU-minutes.", "Of these, the runs added for the analysis of the Fermi level (methods run: r²SCAN) used 6.4 vCPU-minutes.", "A calculation may also rest on runs that weren't added for it."]}}